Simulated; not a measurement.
{"formula": "RbCrP2Se3S4", "space_group": "C2", "property": "Bader charges", "method": {"name": "r²SCAN+rVV10, with Bader's analysis of the density", "program": "our DFT code", "known_error": "In our tests on over 100 crystals, our DFT code's and VASP's mean charges of an element differed by 0.01 e in the median, and by about 0.3 e at most, in perchlorates, where our DFT code's match a calculation with all the electrons."}, "notes": ["Sites are numbered by element in the order of the structure's list, and are given only where an element's atoms differ by 0.05 e or more.", "A Bader charge is not an oxidation state: in a salt it's usually smaller, and in an alloy it also counts how the atoms share the space.", "Our own script averages the atoms' charges, and gives any maximum of the density on a bond between two like atoms of a non-metal or metalloid to those atoms.", "The remaining notes are on the crystal's structure and ground state.", "Without a U, the gap in r²SCAN+rVV10 of a compound with moments on an open d shell can be several times too narrow.", "r²SCAN+rVV10 can choose the wrong magnetic order, or give one to a crystal that really has none."], "structure": {"cell": {"a": 8.873, "b": 9.691, "c": 6.604, "beta": 96.11}, "sites": [["Rb", "2a", 0, 0, 0], ["Cr", "2b", 0, 0.623, 0.5], ["P", "4c", 0.204, 0.28, 0.5799], ["Se", "2b", 0, 0.1373, 0.5], ["Se", "4c", 0.1575, 0.6497, 0.2031], ["S", "4c", 0.1448, 0.4553, 0.7152], ["S", "4c", 0.1738, 0.7945, 0.6609]], "relaxed_in": "r²SCAN+rVV10", "starting_structure": "a calculated one from the Open Quantum Materials Database"}, "values": {"mean_charges_e": {"Rb": 0.85, "Cr": 1.37, "P": 1.14, "Se": -0.41, "S": -0.82}, "charges_of_unlike_sites_e": {"Se1": -0.28, "Se2": -0.47}, "mean_basin_volumes_Å3": {"Rb": 28.5, "Cr": 10.2, "P": 12.3, "Se": 31.5, "S": 29.8}}, "ground_state": {"method": "r²SCAN+rVV10", "program": "our DFT code", "energy_above_hull_meV_per_atom": 2, "magnetic_order": "antiferromagnetic"}, "run_times": {"this_property": ["Our DFT code, r²SCAN+rVV10 single point with Bader charges (22 atoms, 75 k-points, spin-polarised): 1.8 min on 16 vCPUs (Intel Xeon)."]}}